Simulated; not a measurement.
{"formula": "CrNi6In", "space_group": "P4/mmm", "property": "magnetocrystalline anisotropy and orbital moments", "method": {"name": "r²SCAN with spin–orbit coupling, in the projected form, by second variation, summed by tetrahedra", "program": "dft", "known_error": "On 20 ferromagnetic metals in our tests, given their measured structures and orders, it had the measured easy direction for 16 and the anisotropy constant within a factor of two for 10, but another order can reverse its sign. r²SCAN has no unique form for spins that can tilt. On 60 random magnets with small cells, in the DFT code but with smearing, older PAW data and coarser k-meshes, the spin–orbit part in its multicollinear form, which we trust less, differed from the projected form's by a median of 21%, and had the other sign for 6. In the projected form, second variation came within 10% of self-consistent runs for 56 of the 58 of those that had both."}, "notes": ["The anisotropy is for 0 K, and includes the dipolar energy. We haven't tested the orbital moments against measurements.", "An element's sites are numbered as they come in the structure.", "The remaining notes are on the crystal's structure and ground state.", "r²SCAN puts the magnetic metals Cr, Fe and Co too low in energy beside many of their compounds, so one that has been made can seem unstable, most of all where that element is among its competing phases.", "r²SCAN can give a metal moments that are too large, or that the real one lacks, and can choose the wrong order."], "caution": "The crystal's structure or ground state is in some doubt; see the notes after the results.", "structure": {"cell": {"a": 3.611, "c": 7.206}, "sites": [["Cr", "1a", 0, 0, 0], ["Ni", "1c", 0.5, 0.5, 0], ["Ni", "1d", 0.5, 0.5, 0.5], ["Ni", "4i", 0, 0.5, 0.2339], ["In", "1b", 0, 0, 0.5]], "relaxed_in": "r²SCAN", "starting_structure": "a calculated one, made by putting other elements into a structure from the Materials Project or the Crystallography Open Database and relaxing it with the learned potential PET-OMat"}, "values": {"anisotropy_constant_MJ_per_m3": -0.3, "anisotropy_energy_meV_per_magnetic_atom": -0.18, "easy_plane_at_right_angles_to": "c", "direction_is_clear_of_the_k_point_error": true, "spin_magnetisation_T": 0.17, "orbital_moments_μB": {"spins along c": {"Cr": 0.001, "Ni1": 0.03, "Ni2": 0.009, "Ni3": 0.022}, "spins along a": {"Cr": 0.002, "Ni1": 0.031, "Ni2": 0.012, "Ni3": 0.023}}}, "ground_state": {"method": "r²SCAN", "program": "dft", "energy_above_hull_meV_per_atom": 48, "magnetic_order": "ferrimagnetic", "kind_of_order_is_decided_in_this_method": false}, "notes_on_the_results": {"notes": ["Spin–orbit coupling is added to the collinear state by second variation. In r²SCAN the spin moments within atomic spheres are Cr 2.33, Ni1 −0.29, Ni2 −0.12, Ni3 −0.21 μB.", "The spins lie in the plane at right angles to c. Along c they cost 0.177 meV per magnetic atom more, so K = −0.303 MJ/m³, to within about 0.053 from the k-points and how they are summed.", "In meV per magnetic atom, the energy along a less that along c is made of −0.098 from spin–orbit coupling in second variation with smearing, −0.062 from removing the smearing and −0.017 from the dipolar fields between the atoms (without a sample's shape). Half the change in each element's spin–orbit energy is Cr +0.042, Ni −0.165, In +0.025. That splits what two elements cause together equally between them, and would add up to the first part if second order were exact. The shares leave out what removing the smearing adds, so they are at best a rough guide to which element causes the anisotropy.", "Orbital moments are means over a site's atoms, projected on orthogonalised (Löwdin) atomic orbitals, in second variation, and positive where parallel to the atom's spin.", "The anisotropy field 2|K|/M would be 4.6 T, but no field, magnetic hardness or energy product is given as a value where μ₀M is under 0.2 T.", "The dipolar part is summed over the spin density of the run without spin–orbit coupling. It leaves out each atom's field on itself, taking an atom to be all the points that lie nearest to it.", "In its projected form, r²SCAN sees the spin density only along the direction that is being tested, so a tilt of the spins away from that direction has no exchange field.", "The finest k-mesh has 3,456 points. The directions' energies are summed on it by tetrahedra, which have no smearing but converge more slowly with the k-mesh. The density, the spin and orbital moments and the elements' shares have a Gaussian smearing of 0.1 eV. The PAW data and the cutoff, of 528 eV, are the defaults of the DFT code.", "The remaining notes are on the crystal's structure and ground state.", "The magnetic order is undecided, since the lowest states are too close to rank with confidence."]}, "run_times": {"this_property": ["r²SCAN single point (8 atoms, 432 k-points, spin-polarised): 26 s on 4 vCPUs (Intel Xeon).", "NumPy and SciPy, dipolar sum over the spin density: 5 s on 4 vCPUs (Intel Xeon).", "r²SCAN single point with force-theorem magnetic anisotropy, continued from the converged state (8 atoms, 432 k-points, 3,456-point k-mesh for the non-self-consistent bands, spin-polarised): 3.5 min on 4 vCPUs (Intel Xeon).", "Together these used 16 vCPU-minutes."]}}